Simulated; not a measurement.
{"formula": "SrZrRh2", "space_group": "P4/mmm", "property": "Bader charges", "method": {"name": "r²SCAN, with Bader's analysis of the density", "program": "our DFT code", "known_error": "In our tests on over 100 crystals, our DFT code's and VASP's mean charges of an element differed by 0.01 e in the median, and by about 0.3 e at most, in perchlorates, where our DFT code's match a calculation with all the electrons."}, "notes": ["A Bader charge is not an oxidation state: in a salt it's usually smaller, and in an alloy it also counts how the atoms share the space.", "Our own script averages the atoms' charges, and gives any maximum of the density on a bond between two like atoms of a non-metal or metalloid to those atoms.", "Electrons between the atoms, as in an electride, count as an atom's unless the density has a maximum there."], "values": {"mean_charges_e": {"Sr": 1.22, "Zr": 1.66, "Rh": -1.44}, "mean_basin_volumes_Å3": {"Sr": 18.0, "Zr": 13.2, "Rh": 25.0}}, "structure": {"cell": {"a": 3.313, "c": 7.4}, "sites": [["Sr", "1a", 0, 0, 0], ["Zr", "1b", 0, 0, 0.5], ["Rh", "2h", 0.5, 0.5, 0.2996]], "relaxed_in": "r²SCAN", "starting_structure": "a calculated one from the Alexandria database"}, "ground_state": {"method": "r²SCAN", "program": "our DFT code", "energy_above_hull_meV_per_atom": 48, "magnetic_order": "none"}, "run_times": {"this_property": ["Our DFT code, r²SCAN single point with Bader charges (4 atoms, 2,700 k-points): 12 s on 4 vCPUs (AMD EPYC)."]}}